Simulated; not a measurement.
{"material": "ScAu on O-terminated diamond(110)", "family": "contacts to diamond", "design": {"semiconductor": "diamond", "face": "(110)", "contact": "ScAu", "termination": "O"}, "name": "ScAu on O-terminated diamond(110)", "semiconductor": "diamond", "semiconductor_face": "(110)", "contact": "ScAu", "contact_structure": "relaxed from COD 1510291", "contact_space_group": "Pm-3m", "spin": "none, so any magnetic order is left out", "terminating_element": "O", "segregated_element": null, "method": "Periodic cells of alternating semiconductor and contact, each with two interfaces and its own orientation of the contact, which takes the strain. The learned potential PET-MAD chose each cell's endings and arrangement. Our DFT code then relaxed all but the semiconductor's middle in r²SCAN (PAW, 480 eV). A barrier joins r²SCAN's Fermi level to the bulk's HSE06 band edges through the electrostatic potential in that middle, with spin–orbit coupling in the valence edge. It and the interface energy are means of the cell's two interfaces. The interface energy is against the bulk semiconductor and the strained contact, whose strain energy is the learned potential's, at the chemical potentials given, which are in the middle of any range that is left free, and against the pure element for any added atoms. That with no reservoir has each cell at the potentials that favour it least, of those that the two crystals allow. A relaxation has settled once its forces are under 0.12 eV/Å and the next step promises under 0.03 eV, or once they are under 0.35 eV/Å and two steps have gained under 0.03 eV.", "check_against_measurements": {"summary": "This method failed its comparison with measurements on such contacts. Against published hole barriers of 38 contacts on bare or terminated diamond, it was 0.62 eV off (root mean square), and 0.31 eV too high on average. The difference between two contacts or terminations was 0.66 eV off, which ties with the 0.67 eV of predicting none. Compounds and interface energies are unchecked. That comparison came before terminated faces were made to keep their order, and a rerun of most of those cases was no better. The calculated gap is 5.30 eV, against a measured 5.47 (as quoted by Baumann and Nemanich, Journal of Applied Physics 83, 2072, 1998). So these values are this method's, and aren't known to be a real contact's.", "properties": {}}, "notes": ["with one cell, the barrier is that of the arrangement found, and another search could give a different one", "the interface energy includes the added atoms' binding, against their own gas or crystal, so it can be negative", "every interface is clean and at 0 K; the search lets the outer 3 to 4 Å of each crystal mix, which for a reactive metal can take up most or all of the contact, as that may be only 11 Å thick", "the search is short and can miss the lowest arrangement, and the barriers have no image lowering or band bending", "the k-mesh is shifted to leave out the zone's centre, so states at a band's very edge aren't sampled; a negative barrier means that the Fermi level lies in the band, and its size is rough", "VASP supplied the band edges' small steps from the k-mesh to the true extrema, and the spin–orbit shift", "each face has one terminating atom for each of its outer atoms, and the search favoured arrangements that keep that layer on it under the contact"], "caution": "Some of these results are doubtful; see the notes after them.", "electron_barrier_eV": 4.28, "hole_barrier_eV": 1.02, "hse06_band_gap_eV": 5.3, "interface_energy_J_per_m2": -3.15, "interface_energy_with_no_reservoir_J_per_m2": -2.56, "values_are": "means over the cells", "cells_without_a_result": 0, "barrier_standard_error_eV": 0.52, "barrier_standard_error_is": "from the 0.52 eV by which such a contact's cells usually scatter", "chemical_potentials_against_the_elements_eV": {"C": 0.0, "Sc": -0.88, "Au": -0.88}, "cells": [{"contact_face": "(100)", "contact_strains_percent": [5.2, -0.8], "area_angstrom2": 35.9, "formula": "C128Au12O16Sc15", "electron_barrier_eV": 4.28, "hole_barrier_eV": 1.02, "interface_energy_J_per_m2": -3.15, "k_mesh": [6, 4, 1], "largest_force_eV_per_angstrom": 0.319, "relaxation_settled": false, "thickest_mixed_layer_angstrom": 0.0, "contact_atoms": 27, "contact_atoms_over_3.6_angstrom_from_the_semiconductors": 21, "structure_from_the_learned_potential": {"lattice_angstrom": [[-5.035, 0.0, 0.0], [-2.518, -7.121, 0.0], [-1.27, 2.985, 37.88]], "species": ["Au", "Au", "Au", "Sc", "Sc", "Sc", "O", "O", "O", "O", "O", "O", "O", "O", "C", "C", "C", "C", "C", "C", "C", "C", "C", "C", "C", "C", "C", "C", "C", "C", "C", "C", "C", "C", "C", "C", "C", "C", "C", "C", "C", "C", "C", "C", "C", "C", "C", "C", "C", "C", "C", "C", "C", "C", "C", "C", "C", "C", "C", "C", "C", "C", "C", "C", "C", "C", "C", "C", "C", "C", "C", "C", "C", "C", "C", "C", "C", "C", "C", "C", "C", "C", "C", "C", "C", "C", "C", "C", "C", "C", "C", "C", "C", "C", "C", "C", "C", "C", "C", "C", "C", "C", "C", "C", "C", "C", "C", "C", "C", "C", "C", "C", "C", "C", "C", "C", "C", "C", "C", "C", "C", "C", "C", "C", "C", "C", "C", "C", "C", "C", "C", "C", "C", "C", "C", "C", "C", "C", "C", "C", "C", "C", "O", "O", "O", "O", "O", "O", "O", "O", "Sc", "Sc", "Sc", "Au", "Au", "Au", "Sc", "Sc", "Sc", "Au", "Au", "Au", "Sc", "Sc", "Sc", "Au", "Au", "Au", "Sc", "Sc", "Sc"], "cartesian_positions_angstrom": [[-2.828, -4.799, -14.174], [-5.333, -2.488, -14.175], [-2.973, -0.102, -14.094], [-5.283, -4.674, -12.051], [-2.712, -2.639, -11.99], [-0.775, -0.139, -11.804], [-3.8, -5.511, -10.985], [-1.208, -1.907, -10.904], [-6.292, -5.617, -10.845], [-3.895, -1.888, -10.82], [-2.482, -3.718, -10.528], [-2.462, -0.14, -10.499], [-5.04, -3.683, -10.453], [-5.008, -0.012, -10.202], [-3.776, -5.293, -9.516], [-6.3, -5.309, -9.472], [-1.257, -1.725, -9.456], [-3.795, -1.699, -9.442], [-2.518, -4.441, -9.419], [-2.513, -0.855, -9.386], [-5.033, -4.448, -9.369], [-5.046, -0.886, -9.242], [-1.264, -2.704, -8.226], [-3.78, -2.692, -8.218], [-3.781, -6.248, -8.203], [-6.298, -6.249, -8.194], [-2.526, -3.567, -8.173], [-5.037, -7.112, -8.154], [-5.036, -3.571, -8.147], [-0.008, -0.001, -8.065], [-3.781, -5.337, -6.938], [-6.294, -5.338, -6.93], [-1.263, -1.785, -6.933], [-2.522, -4.455, -6.922], [-3.776, -1.783, -6.925], [-2.516, -0.891, -6.913], [-5.035, -4.452, -6.904], [-5.043, -0.895, -6.866], [-3.778, -6.233, -5.667], [-6.292, -6.236, -5.665], [-1.265, -2.674, -5.67], [-2.523, -3.561, -5.67], [-3.778, -2.675, -5.663], [-2.517, -0.001, -5.66], [-5.038, -3.558, -5.665], [-5.036, -0.006, -5.638], [-3.777, -5.338, -4.408], [-6.289, -5.339, -4.41], [-2.516, -4.448, -4.41], [-3.778, -1.778, -4.407], [-1.261, -1.779, -4.404], [-2.519, -0.89, -4.406], [-5.033, -4.443, -4.408], [-5.038, -0.889, -4.392], [-5.036, -3.561, -3.147], [-6.294, -6.231, -3.147], [-2.518, -3.561, -3.147], [-3.777, -6.231, -3.147], [-2.518, 0.0, -3.147], [-3.777, -2.67, -3.147], [0.0, 0.0, -3.147], [-1.259, -2.67, -3.147], [-3.777, -1.78, -1.888], [-5.036, -4.451, -1.888], [-1.259, -1.78, -1.888], [-2.518, -4.451, -1.888], [-3.777, -5.341, -1.888], [-2.518, -0.89, -1.888], [-6.294, -5.341, -1.888], [-5.036, -0.89, -1.888], [-2.518, 0.0, -0.629], [-3.777, -2.67, -0.629], [0.0, 0.0, -0.629], [-1.259, -2.67, -0.629], [-2.518, -3.561, -0.629], [-3.777, -6.231, -0.629], [-5.036, -3.561, -0.629], [-6.294, -6.231, -0.629], [-3.777, -5.341, 0.629], [-2.518, -0.89, 0.629], [-6.294, -5.341, 0.629], [-5.036, -0.89, 0.629], [-1.259, -1.78, 0.629], [-2.518, -4.451, 0.629], [-3.777, -1.78, 0.629], [-5.036, -4.451, 0.629], [-2.518, -3.561, 1.888], [-3.777, -6.231, 1.888], [-5.036, -3.561, 1.888], [-6.294, -6.231, 1.888], [0.0, 0.0, 1.888], [-1.259, -2.67, 1.888], [-2.518, 0.0, 1.888], [-3.777, -2.67, 1.888], [-1.259, -1.78, 3.147], [-2.518, -4.451, 3.147], [-3.777, -1.78, 3.147], [-5.036, -4.451, 3.147], [-6.294, -5.341, 3.147], [-5.036, -0.89, 3.147], [-3.777, -5.341, 3.147], [-2.518, -0.89, 3.147], [-1.259, -2.666, 4.396], [-6.296, -6.226, 4.404], [-5.036, -3.561, 4.409], [-3.777, -2.67, 4.407], [-2.518, -3.56, 4.411], [-2.517, -7.12, 4.407], [-5.04, -7.121, 4.41], [-3.78, -6.231, 4.407], [-1.257, -1.78, 5.642], [-6.298, -5.34, 5.659], [-3.776, -1.779, 5.66], [-5.032, -0.89, 5.665], [-5.035, -4.456, 5.673], [-3.778, -5.343, 5.663], [-2.523, -4.457, 5.673], [-2.518, -0.892, 5.669], [-1.262, -2.665, 6.873], [-6.295, -6.225, 6.906], [-3.775, -2.664, 6.914], [-5.034, -3.551, 6.923], [-2.519, -3.557, 6.928], [-2.518, -7.114, 6.929], [-3.776, -6.224, 6.924], [-5.036, -7.108, 6.933], [-1.271, -1.769, 8.072], [-6.288, -5.341, 8.147], [-3.776, -1.763, 8.153], [-3.779, -5.335, 8.177], [-5.042, -0.9, 8.194], [-2.522, -0.893, 8.204], [-5.033, -4.46, 8.211], [-2.517, -4.473, 8.224], [-1.265, -2.654, 9.25], [-6.292, -6.22, 9.367], [-3.764, -2.63, 9.386], [-3.773, -6.212, 9.42], [-5.05, -3.47, 9.443], [-2.522, -7.085, 9.473], [-2.51, -3.501, 9.458], [-5.033, -7.062, 9.517], [-1.219, -1.785, 10.214], [-6.3, -5.444, 10.444], [-3.71, -1.913, 10.498], [-3.71, -5.49, 10.53], [-5.131, -3.654, 10.822], [-5.025, -0.273, 10.845], [-2.464, -3.682, 10.91], [-2.544, -0.161, 10.99], [-2.048, -1.908, 11.809], [-3.969, -4.413, 11.997], [-6.552, -6.425, 12.044], [-4.249, -1.868, 14.081], [-4.094, -6.566, 14.161], [-1.558, -4.245, 14.167], [-4.114, -4.215, 15.6], [-1.679, -1.851, 15.564], [-6.64, -6.626, 15.599], [-1.611, -4.229, 17.302], [-4.208, -1.859, 17.317], [-4.124, -6.604, 17.317], [-4.159, -4.235, 18.945], [-1.648, -1.857, 18.924], [-6.652, -6.603, 18.935], [-1.686, -4.229, 20.556], [-4.151, -1.858, 20.552], [-4.114, -6.607, 20.571], [-4.197, -4.226, 22.305], [-1.616, -1.878, 22.266], [-6.636, -6.586, 22.272]]}, "structure_relaxed_in_r2scan": {"lattice_angstrom": [[-5.035, 0.0, 0.0], [-2.518, -7.121, 0.0], [-1.227, 2.951, 37.704]], "species": ["Au", "Au", "Au", "Sc", "Sc", "Sc", "O", "O", "O", "O", "O", "O", "O", "O", "C", "C", "C", "C", "C", "C", "C", "C", "C", "C", "C", "C", "C", "C", "C", "C", "C", "C", "C", "C", "C", "C", "C", "C", "C", "C", "C", "C", "C", "C", "C", "C", "C", "C", "C", "C", "C", "C", "C", "C", "C", "C", "C", "C", "C", "C", "C", "C", "C", "C", "C", "C", "C", "C", "C", "C", "C", "C", "C", "C", "C", "C", "C", "C", "C", "C", "C", "C", "C", "C", "C", "C", "C", "C", "C", "C", "C", "C", "C", "C", "C", "C", "C", "C", "C", "C", "C", "C", "C", "C", "C", "C", "C", "C", "C", "C", "C", "C", "C", "C", "C", "C", "C", "C", "C", "C", "C", "C", "C", "C", "C", "C", "C", "C", "C", "C", "C", "C", "C", "C", "C", "C", "C", "C", "C", "C", "C", "C", "O", "O", "O", "O", "O", "O", "O", "O", "Sc", "Sc", "Sc", "Au", "Au", "Au", "Sc", "Sc", "Sc", "Au", "Au", "Au", "Sc", "Sc", "Sc", "Au", "Au", "Au", "Sc", "Sc", "Sc"], "cartesian_positions_angstrom": [[-3.074, -4.803, -14.1], [-5.309, -2.488, -14.08], [-3.072, -0.082, -14.074], [-5.456, -4.733, -12.016], [-2.778, -2.576, -12.007], [-0.9, -0.141, -11.88], [-3.87, -5.582, -10.944], [-1.232, -1.964, -10.898], [-6.154, -5.808, -10.648], [-3.855, -2.151, -10.636], [-2.361, -3.95, -10.769], [-2.568, -0.338, -10.664], [-5.136, -3.739, -10.436], [-5.005, -0.149, -10.342], [-3.771, -5.298, -9.533], [-6.272, -5.338, -9.38], [-1.268, -1.731, -9.443], [-3.801, -1.744, -9.355], [-2.489, -4.46, -9.496], [-2.539, -0.891, -9.391], [-5.02, -4.448, -9.328], [-5.05, -0.896, -9.279], [-1.265, -2.694, -8.223], [-3.772, -2.682, -8.168], [-3.777, -6.231, -8.219], [-6.3, -6.245, -8.161], [-2.518, -3.555, -8.223], [-5.034, -7.096, -8.188], [-5.025, -3.55, -8.141], [-0.014, 0.012, -8.109], [-3.776, -5.318, -6.946], [-6.296, -5.33, -6.918], [-1.265, -1.77, -6.939], [-2.514, -4.442, -6.942], [-3.774, -1.767, -6.914], [-2.516, -0.878, -6.924], [-5.038, -4.439, -6.906], [-5.044, -0.88, -6.888], [-3.775, -6.226, -5.677], [-6.299, -6.225, -5.662], [-1.263, -2.667, -5.68], [-2.518, -3.554, -5.67], [-3.774, -2.664, -5.664], [-2.518, 0.011, -5.665], [-5.036, -3.553, -5.657], [-5.038, -0.0, -5.64], [-3.778, -5.338, -4.41], [-6.295, -5.337, -4.402], [-2.519, -4.45, -4.412], [-3.775, -1.778, -4.402], [-1.261, -1.781, -4.409], [-2.516, -0.888, -4.409], [-5.035, -4.446, -4.406], [-5.038, -0.892, -4.396], [-5.036, -3.561, -3.147], [-6.294, -6.231, -3.147], [-2.518, -3.561, -3.147], [-3.777, -6.231, -3.147], [-2.518, 0.0, -3.147], [-3.777, -2.67, -3.147], [0.0, 0.0, -3.147], [-1.259, -2.67, -3.147], [-3.777, -1.78, -1.888], [-5.036, -4.451, -1.888], [-1.259, -1.78, -1.888], [-2.518, -4.451, -1.888], [-3.777, -5.341, -1.888], [-2.518, -0.89, -1.888], [-6.294, -5.341, -1.888], [-5.036, -0.89, -1.888], [-2.518, 0.0, -0.629], [-3.777, -2.67, -0.629], [0.0, 0.0, -0.629], [-1.259, -2.67, -0.629], [-2.518, -3.561, -0.629], [-3.777, -6.231, -0.629], [-5.036, -3.561, -0.629], [-6.294, -6.231, -0.629], [-3.777, -5.341, 0.629], [-2.518, -0.89, 0.629], [-6.294, -5.341, 0.629], [-5.036, -0.89, 0.629], [-1.259, -1.78, 0.629], [-2.518, -4.451, 0.629], [-3.777, -1.78, 0.629], [-5.036, -4.451, 0.629], [-2.518, -3.561, 1.888], [-3.777, -6.231, 1.888], [-5.036, -3.561, 1.888], [-6.294, -6.231, 1.888], [0.0, 0.0, 1.888], [-1.259, -2.67, 1.888], [-2.518, 0.0, 1.888], [-3.777, -2.67, 1.888], [-1.259, -1.78, 3.147], [-2.518, -4.451, 3.147], [-3.777, -1.78, 3.147], [-5.036, -4.451, 3.147], [-6.294, -5.341, 3.147], [-5.036, -0.89, 3.147], [-3.777, -5.341, 3.147], [-2.518, -0.89, 3.147], [-1.26, -2.67, 4.398], [-6.296, -6.228, 4.404], [-5.033, -3.558, 4.404], [-3.777, -2.665, 4.411], [-2.521, -3.557, 4.407], [-2.519, -7.119, 4.404], [-5.036, -7.115, 4.407], [-3.776, -6.229, 4.413], [-1.262, -1.782, 5.644], [-6.296, -5.338, 5.657], [-3.775, -1.772, 5.671], [-5.039, -0.886, 5.664], [-5.034, -4.449, 5.662], [-3.777, -5.338, 5.674], [-2.522, -4.45, 5.673], [-2.516, -0.884, 5.672], [-1.265, -2.67, 6.886], [-6.294, -6.223, 6.906], [-3.776, -2.663, 6.929], [-5.031, -3.557, 6.916], [-2.525, -3.555, 6.935], [-2.517, -7.115, 6.922], [-3.775, -6.231, 6.944], [-5.036, -7.109, 6.948], [-1.273, -1.775, 8.104], [-6.284, -5.332, 8.141], [-3.774, -1.753, 8.186], [-3.773, -5.337, 8.219], [-5.044, -0.907, 8.168], [-2.514, -0.892, 8.226], [-5.03, -4.466, 8.175], [-2.522, -4.473, 8.224], [-1.272, -2.676, 9.278], [-6.277, -6.219, 9.336], [-3.795, -2.666, 9.39], [-3.746, -6.238, 9.492], [-5.057, -3.521, 9.36], [-2.492, -7.113, 9.382], [-2.526, -3.509, 9.444], [-5.029, -7.074, 9.534], [-1.226, -1.927, 10.339], [-6.39, -5.509, 10.446], [-3.82, -2.108, 10.66], [-3.621, -5.72, 10.757], [-5.115, -3.922, 10.644], [-4.896, -0.454, 10.656], [-2.486, -3.742, 10.898], [-2.605, -0.238, 10.95], [-2.146, -1.924, 11.882], [-4.028, -4.361, 12.005], [-6.691, -6.515, 12.023], [-4.419, -1.866, 14.043], [-4.149, -6.626, 14.089], [-1.595, -4.274, 14.094], [-4.178, -4.243, 15.507], [-1.804, -1.882, 15.492], [-6.702, -6.642, 15.51], [-1.663, -4.25, 17.239], [-4.456, -1.898, 17.234], [-4.04, -6.605, 17.254], [-4.22, -4.254, 18.858], [-1.8, -1.862, 18.85], [-6.654, -6.638, 18.839], [-1.725, -4.244, 20.444], [-4.413, -1.905, 20.446], [-4.004, -6.605, 20.475], [-4.262, -4.258, 22.223], [-1.745, -1.886, 22.187], [-6.639, -6.621, 22.174]]}}], "notes_on_the_results": {"notes": ["the relaxation of cell 1 stopped before it had settled, so those values aren't a fully relaxed interface's", "the search could add or remove atoms at the chemical potentials given, as if from a reservoir, and the interface energy includes what that gained; had the two crystals been their only source, with pure elements left over, the same cells would give −2.56 J/m², or less if those elements reacted in turn"]}, "run_times": ["structure search with the learned potential PET-MAD, 3 runs (166 to 237 atoms): 1,159 to 2,071 s each on 16 vCPUs (AMD EPYC).", "r²SCAN relaxation in our DFT code (171 atoms): 465 s on 16 vCPUs (AMD EPYC).", "r²SCAN single point in our DFT code (171 atoms): 341 s on 16 vCPUs (AMD EPYC)."]}